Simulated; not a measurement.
{"formula": "ScAu8Zn4", "space_group": "I4/mmm", "property": "relaxed structure and formation energy", "method": {"name": "r²SCAN", "program": "dft", "known_error": "On alloys and other crystals with few anions or none in our tests, it missed measured formation enthalpies by 0.05 eV per atom and volumes by 1.5% on average. Its competing phases and elements may have used any of our builds. Put on one zero, their energies agreed within 0.13 meV per atom in nine of ten, but about one magnetic run in fifty ended in another state."}, "notes": ["A learned potential took the relaxation's first steps, and DFT finished it. No distortion of lower symmetry was looked for, except any that an order of spins or orbitals brings, so the crystal may be unstable against one.", "The values with spin–orbit coupling rest on a further run, with no atom moved. All the others leave it out.", "The hull is built from a list of measured and predicted phases of these elements, in the same method. Most of those were relaxed by a learned potential and then loosely by DFT, which in a few left the potential's cell as it was.", "In our tests the cohesive energies of 22 transition metals missed by 0.4 eV per atom on average, and a compound carries its elements' errors in proportion.", "The states at the Fermi level are averaged over about 0.1 eV.", "A label such as Au1 counts that element's sites, in the structure's order.", "The formation energy is relative to hcp Sc (ferromagnetic in r²SCAN, unlike the real metal; the moments lower that metal by about 40 meV per Sc atom), fcc Au and hcp Zn.", "Our list of phases has no other structure of this formula, so none was compared."], "values": {"formation_energy_eV_per_atom": -0.311, "energy_above_hull_meV_per_atom": 56, "cohesive_energy_eV_per_atom": 3.18, "band_gap_eV": 0.0, "states_at_fermi_level_per_eV_per_atom": 0.33, "unenhanced_sommerfeld_coefficient_mJ_per_K2_per_mol_of_atoms": 0.78, "density_g_per_cm3": 13.96, "volume_Å3_per_atom": 17.22, "magnetic_order": "none", "formation_energy_with_spin_orbit_eV_per_atom": -0.319, "band_gap_with_spin_orbit_eV": 0.0, "states_at_fermi_level_with_spin_orbit_per_eV_per_atom": 0.33, "dimensions_of_bonding": 3, "is_polar": false, "nearest_neighbours_Å": {"Au–Zn": 2.66, "Sc–Au": 2.88}, "neighbours": {"Sc": "12 Au (4 at 2.88 and 8 at 3.38 Å)", "Au1": "4 Zn at 2.71 Å, 5 Au (2 at 2.86, 2 at 3.03 and 1 at 3.32 Å) and 1 Sc at 2.88 Å", "Au2": "4 Zn at 2.66 Å, 6 Au (2 at 2.83, 2 at 2.86 and 2 at 3.03 Å) and 2 Sc at 3.38 Å [distorted icosahedron]", "Zn": "8 Au (4 at 2.66 and 4 at 2.71 Å) and 2 Zn at 2.72 Å"}, "shortest_distances_of_other_pairs_Å": {"Sc–Zn": 3.48}, "lowest_mixture_of_other_formulas": [{"formula": "AuZn", "space_group": "P2_13", "share_of_atoms": 0.615, "formation_energy_eV_per_atom": -0.232, "structure_is_by_analogy": true}, {"formula": "ScAu4", "space_group": "I4/m", "share_of_atoms": 0.385, "formation_energy_eV_per_atom": -0.582, "structure_is_from": "the Materials Project"}], "energy_above_that_mixture_meV_per_atom": 56}, "structure": {"cell": {"a": 9.07, "c": 5.444}, "sites": [["Sc", "2a", 0, 0, 0], ["Au", "8i", 0.317, 0, 0], ["Au", "8j", 0.2797, 0.5, 0], ["Zn", "8f", 0.25, 0.25, 0.25]], "relaxed_in": "r²SCAN", "before_relaxation": {"source": "a guess, made by putting other elements into a known structure and scaling its cell", "space_group": "I4/mmm", "cell": {"a": 9.168, "c": 5.361}, "sites": [["Sc", "2a", 0, 0, 0], ["Au", "8i", 0.3319, 0, 0], ["Au", "8j", 0.2829, 0.5, 0], ["Zn", "8f", 0.25, 0.25, 0.25]]}}, "notes_on_the_results": {"notes": ["The AuZn in the mixture lies 10 meV per atom below a measured form, which is in space group Pm-3m (COD 1510322).", "No lower state came from starting with parallel or opposed spins."]}, "run_times": {"relaxation_and_ground_state": ["The learned potential PET-MAD, first guess at the structure, which DFT may not use (13 atoms): 15 s on 4 vCPUs (AMD EPYC).", "r²SCAN single point, 7 runs (13 atoms): from 13 s (192 k-points, light settings) to 32 s (384 k-points) on 4 vCPUs (Intel Xeon), summing to 2.5 min.", "r²SCAN single point, 3 runs (26 atoms, spin-polarised, light settings): from 22 s (96 k-points) to 46 s (80 k-points) on 16 vCPUs, summing to 92 s.", "r²SCAN relaxation (13 atoms, 160 k-points, 6 steps): 18 s on 16 vCPUs (Intel Xeon).", "r²SCAN single point with band energies (13 atoms, 180 k-points, bands at 144 k-points): 18 s on 16 vCPUs (Intel Xeon).", "r²SCAN single point with density of states (13 atoms, 6×6×6 k-mesh, 12×12×12 k-mesh for the density of states): 21 s on 16 vCPUs (Intel Xeon).", "r²SCAN+SOC single point with density of states (13 atoms, 6×6×6 k-mesh, 12×12×12 k-mesh for the density of states): 77 s on 16 vCPUs (Intel Xeon).", "Together these used 71 vCPU-minutes."]}}